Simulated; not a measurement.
{"formula": "RbPu3O9", "space_group": "P-1", "property": "plasma frequency and Fermi velocity", "method": {"name": "r²SCAN+U (U = 1 eV on Pu)", "program": "The DFT code and BoltzTraP2 26.3.1", "known_error": "In our tests on 28 metals, its plasma frequencies missed the measured ones by 13% in the median and were mostly too high, most of all in the magnets Fe and FeSn, at 1.7 and 2.6 times the measured."}, "notes": ["BoltzTraP2 interpolated the bands from 1322 irreducible k-points. The sums over the Fermi surface are at 300 K, without spin–orbit coupling. The plasma frequency is Drude's, unscreened. All electrons are taken to have one mean free path λ, which isn't calculated. Correlations that make electrons heavier are left out.", "In reality an actinide's 5f bands are much changed by spin–orbit coupling and by correlation, which are left out, so these figures are only a rough guide wherever those bands reach the Fermi level.", "These figures depend on the U, and this method can leave a real Mott insulator metallic.", "These are the figures of the magnetic order that is given, and can change much with that order.", "The remaining notes are on the crystal's structure and ground state.", "r²SCAN+U can choose the wrong magnetic order, or give one to a crystal that really has none.", "With a U, an order of the f orbitals can distort a crystal far more than it really does."], "caution": "Some of these results are doubtful; see the notes after them.", "values": {"plasma_frequency_eV": 1.52, "rms_fermi_velocity_1e5_m_per_s": 5.03, "resistivity_times_mean_free_path_1e-16_ohm_m2": 107, "lowest_plasma_frequency_eV": 0.1, "highest_plasma_frequency_eV": 2.62, "resistivity_times_mean_free_path_along_best_axis_1e-16_ohm_m2": 36.0, "resistivity_times_mean_free_path_along_worst_axis_1e-16_ohm_m2": null, "spin_polarisation_of_current_percent": 100}, "structure": {"cell": {"a": 4.165, "b": 7.985, "c": 8.022, "alpha": 60.27, "beta": 89.28, "gamma": 89.45}, "sites": [["Rb", "1a", 0, 0, 0], ["Pu", "1e", 0.5, 0.5, 0], ["Pu", "1f", 0.5, 0, 0.5], ["Pu", "1h", 0.5, 0.5, 0.5], ["O", "1b", 0, 0, 0.5], ["O", "1c", 0, 0.5, 0], ["O", "1g", 0, 0.5, 0.5], ["O", "2i", 0.4874, 0.7637, 0.8263], ["O", "2i", 0.4954, 0.8252, 0.4034], ["O", "2i", 0.4968, 0.5875, 0.2287]], "relaxed_in": "r²SCAN+U (U = 1 eV on Pu)", "starting_structure": "a calculated one from the Alexandria database"}, "ground_state": {"method": "r²SCAN+U", "program": "dft", "energy_above_hull_meV_per_atom": 164, "magnetic_order": "ferromagnetic", "kind_of_order_is_decided_in_this_method": false}, "notes_on_the_results": {"notes": ["The plasma frequency is 2.62 eV along a, 0.22 at 6° from b and 0.10 at 6° from the normal to the ab plane, with a root mean square of 1.52.", "The resistivity times λ is 36.0 × 10⁻¹⁶ Ω m² along a, 4900 at 6° from b and 23000 at 6° from the normal to the ab plane, with a harmonic mean of 107. A product of over 999 isn't given as a value, since it is only rough, and the k-mesh's noise can make it far too low.", "The mean plasma frequency is 1.52 eV for the majority spin and 0.00 eV for the minority spin, which add in squares. In these sums the two spins have 0.06 and 0.00 states per eV and atom. With one relaxation time, the current's spin polarisation is 100%, in favour of the majority spin.", "A plasma frequency under 0.2 eV may be mostly the k-mesh's noise.", "Its free electrons move almost only along one direction. Such a metal often opens a gap by a Peierls distortion, which needs a larger cell or less symmetry than the relaxation allows.", "The remaining notes are on the crystal's structure and ground state.", "The crystal's relaxation began in space group P6/mmm with 13 atoms in the primitive cell, and didn't keep that symmetry.", "The ground state's moments on plutonium are the spins alone, without the orbital moments that spin–orbit coupling brings. The real moments on plutonium, and their order, may be quite different, or they may vanish.", "The magnetic order is undecided, since the lowest states are too close to rank with confidence.", "The crystal comes out as a metal with its U, which suits insulators: a U favours moments, and an order of charges or orbitals that would open a gap can be missed."]}, "run_times": {"this_property": ["r²SCAN+U single point with band energies, 7 runs (13 atoms, 420 k-points, spin-polarised): from 81 s (bands at 166 k-points) to 4.6 min (bands at 441 k-points) on 16 vCPUs, summing to 14 min.", "BoltzTraP2, band interpolation and Boltzmann transport, 3 runs (13 atoms, 6 bands): from 4 s (166 irreducible k-points) to 6 s (1,322 irreducible k-points) on 4 vCPUs (AMD EPYC), summing to 14 s.", "Together these used 3.7 vCPU-hours."]}}